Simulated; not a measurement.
{"formula": "KAuS5", "space_group": "Ibam", "property": "electric field gradients and quadrupole couplings", "method": {"name": "r²SCAN", "program": "dft", "known_error": "These runs use's own PAW data, which differ from the ground state's."}, "notes": ["The gradients are for atoms at rest. Vzz is the tensor's principal value of largest size. A coupling is the size of eQVzz/h, for the isotope's tabulated quadrupole moment Q (Stone, IAEA, INDC(NDS)-0833, 2021). A site's number counts its element's sites in the structure's order.", "Spin–orbit coupling is left out, which can move the gradients at and beside Au. In our tests it moved some heavy elements' by next to nothing, and Bi's in Bi₂Se₃ by over half.", "The remaining notes are on the crystal's structure and ground state.", "The gap in r²SCAN is typically 20 to 30% too narrow, by our tests."], "values": {"sites": {"K1": {"Vzz_1e21_V_per_m2": -0.26, "asymmetry": 0.67, "isotope": "39K", "quadrupole_coupling_size_MHz": 0.384, "highest_NQR_line_MHz": 0.206}, "K2": {"Vzz_1e21_V_per_m2": 1.61, "asymmetry": 0.14, "isotope": "39K", "quadrupole_coupling_size_MHz": 2.35, "highest_NQR_line_MHz": 1.18}, "Au": {"Vzz_1e21_V_per_m2": -48.9, "asymmetry": 0.14, "Vzz_axis": "towards a neighbouring S", "isotope": "197Au", "quadrupole_coupling_size_MHz": 647, "highest_NQR_line_MHz": 325}, "S1": {"Vzz_1e21_V_per_m2": -25.2, "asymmetry": 0.59, "isotope": "33S", "quadrupole_coupling_size_MHz": 42.2, "highest_NQR_line_MHz": 22.3}, "S2": {"Vzz_1e21_V_per_m2": 23.7, "asymmetry": 0.6, "isotope": "33S", "quadrupole_coupling_size_MHz": 39.8, "highest_NQR_line_MHz": 21.1}, "S3": {"Vzz_1e21_V_per_m2": -27.5, "asymmetry": 0.54, "isotope": "33S", "quadrupole_coupling_size_MHz": 46.2, "highest_NQR_line_MHz": 24.2}}}, "structure": {"cell": {"a": 8.463, "b": 10.869, "c": 15.601}, "sites": [["K", "4a", 0, 0, 0.25], ["K", "4d", 0.5, 0, 0], ["Au", "8g", 0, 0.3633, 0.25], ["S", "8j", 0.0669, 0.161, 0], ["S", "16k", 0.2006, 0.3608, 0.1493], ["S", "16k", 0.2086, 0.1795, 0.1072]], "relaxed_in": "r²SCAN", "starting_structure": "a measured one from the Crystallography Open Database"}, "ground_state": {"method": "r²SCAN", "program": "dft", "energy_above_hull_meV_per_atom": 0, "magnetic_order": "none"}, "notes_on_the_results": {"notes": ["Among the atoms of Au, Vzz lies along 2 different directions.", "By Löwdin's projections in the DFT code, Au's d orbitals hold 9.66 electrons, and dxy + dx²−y² − (dxz + dyz)/2 − dz² is +0.26, with z along the axis of Vzz. These counts move charge from anions to cations, so they compare only between sites with like neighbours, and to about 0.03 electron. A positive imbalance makes Vzz more positive, but uneven p orbitals, which aren't counted, often outweigh it.", "The gradient at Au is less sure than the known error says. Those of linear gold(I) were 11 to 38% too small, and those of square-planar gold(III) up to 1.9 mm/s off, most of all where the measured one is near zero."]}, "run_times": {"this_property": ["r²SCAN single point with electric field gradients (28 atoms, 72 k-points): 73 s on 4 vCPUs (Intel Xeon).", "r²SCAN single point (28 atoms, 72 k-points): 20 s on 16 vCPUs (AMD EPYC).", "Together these used 10 vCPU-minutes."]}}